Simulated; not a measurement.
{"formula": "Ba2NH", "space_group": "R-3m", "property": "point defect", "of": {"defect": "S on N's site"}, "method": {"name": "r²SCAN supercell at one k-point, searched from several starting structures in PBEsol, relaxed in VASP, given its energies by single points in our DFT code, corrected for its size, and set against HSE06's band edges", "program": "VASP 6.6.1 for the supercells' structures, with our DFT code for their energies, our DFT code for the band edges and the permittivity, and pydefect 0.10.1 for the correction", "known_error": "Twenty donors' levels were 0.15 eV from measured ones on average, but the seven deeper than 0.1 eV were 0.4 off and the worst 1.4; formation energies were 0.5 eV off for Schottky and Frenkel pairs, nearly all in halides, and a like calculation of neutral oxygen vacancies was 0.8 eV off. All those tests but the oxygen vacancies' had VASP's energies for the supercells, and not our DFT code's. The cells weren't relaxed again in our DFT code, which would usually change the energies only slightly."}, "notes": ["Charges from +1 to −1 were calculated, in a supercell of 48 atoms whose images lie 10.8 Å apart. There, at one mean-value k-point, away from Γ, VASP relaxed ten defect structures with PBEsol, and then, with r²SCAN, the best at each charge that the defect held. A relaxation stops, often at its first step in the second functional, once it is predicted to gain under 4 meV more in the first or 8 meV in the second, and that gain is counted. One that runs out of steps may have up to 50 meV left. The size correction (after Kumagai and Oba) uses a static permittivity of 15 to 105 by axis.", "Only the nearest neighbours are listed, so longer bonds may be left out.", "The remaining notes are on the crystal's structure and ground state.", "A real form can lie above another if it is made at high pressure or temperature. DFT can also misrank two forms, as r²SCAN puts rutile above anatase, and hcp Co above bcc.", "The gap in r²SCAN is typically 20 to 30% too narrow, by our tests."], "caution": "Some of these results are doubtful; see the notes after them.", "values": {"host_band_gap_eV": 1.98, "stable_charges": [1, 0], "further_charges_may_be_stable": true, "transition_levels": [{"charges": "+1/0", "above_valence_band_eV": 1.98, "below_conduction_band_eV": 0.0, "kind": "shallow donor"}], "formation_energy_with_fermi_level_at_valence_band_top_eV": {"+1": -1.04, "0": 0.94}, "formation_energy_with_fermi_level_in_mid_gap_eV": -0.05, "growth_for_these_energies": {"favours_the_defect": "most", "chemical_potentials_from_elements_at_0_K_eV": {"S": -4.74, "N": -1.55}, "in_equilibrium_with": ["solid BaH₂ from the Materials Project", "solid Ba₂N from the Materials Project", "solid BaS from the Materials Project"]}}, "structure": {"cell": {"a": 4.008, "c": 20.714}, "sites": [["Ba", "6c", 0, 0, 0.2609], ["N", "3a", 0, 0, 0], ["H", "3b", 0, 0, 0.5]], "relaxed_in": "r²SCAN", "starting_structure": "a measured one from the Crystallography Open Database"}, "ground_state": {"method": "r²SCAN", "program": "our DFT code", "energy_above_hull_meV_per_atom": 13, "magnetic_order": "none"}, "notes_on_the_results": {"notes": ["Aligned by the mean electrostatic potential, HSE06's valence-band top lies 0.47 eV below r²SCAN's, and its conduction-band bottom 0.20 eV above r²SCAN's, whose gap is 1.31 eV with the supercell's settings. Unless it is said below, a deep level stays put while those edges move, so its depth changes by that edge's shift.", "The formation energies and levels are from single points in our DFT code with r²SCAN, at the same k-point, on the structures that VASP relaxed: the perfect cell's and the defect's at a charge of +1. The elements' energies are our DFT code's too, as the chemical potentials are. The structures, the spins, the orbitals that decide which states count and the band masses are VASP's. So are r²SCAN's own gap and band edges above.", "The level (+1/0) is shallow: no deeper state of its electron was found by a search that began in PBEsol, and a hydrogen-like model with a calculated band mass of 0.86 free-electron masses binds it by under 0.01 eV.", "At a charge of +1, it has 6 Ba at 3.03 Å, where N had 6 Ba at 2.76 Å.", "At a charge of −1 the extra electrons spread widely from each of the search's usual starting structures that settled in PBEsol, whose conduction band lies too low. So four distorted starting structures were relaxed again at a k-point where that band lies 0.23 eV higher. None gave a settled structure with those electrons localised in the gap. A DX centre isn't ruled out.", "H₂ and N₂ are taken as no richer than at 1000 K and 1 bar, and all else is at 0 K. With the Fermi level less than 1.04 eV above the valence-band top its energy is below zero, so it would form until it had pushed the Fermi level back.", "The remaining notes are on the crystal's structure and ground state.", "The crystal lies 13 meV per atom above another structure of this formula, one from OQMD in space group P-3m1."]}, "run_times": {"this_property": ["Our DFT code, r²SCAN single point, 2 runs (4 atoms): 6 s (108 k-points) and 7 s (400 k-points) on 4 vCPUs (AMD EPYC).", "Our DFT code, HSE06 single point with band energies (4 atoms, 196 k-points, bands at 5 k-points): 43 s on 16 vCPUs (AMD EPYC).", "Our DFT code, r²SCAN single point with band energies (4 atoms, 196 k-points, bands at 4 k-points): 6 s on 4 vCPUs (AMD EPYC).", "Our DFT code, r²SCAN DFPT Γ-point phonons, permittivity and Born charges with their ground state (4 atoms, 196 k-points, further k-points of its own for the field's response): 27 s on 4 vCPUs (AMD EPYC).", "Our DFT code, r²SCAN DFPT Γ-point phonons with their ground state (4 atoms, 784 k-points): 12 s on 16 vCPUs (AMD EPYC).", "pydefect, finite-size charge corrections, 9 runs: 2 to 3 s each on 4 vCPUs (AMD EPYC), summing to 20 s.", "Our DFT code, r²SCAN single point, 2 runs (48 atoms, 1 k-point): 18 s and 31 s (charged cell) on 4 vCPUs (Intel Xeon).", "Its runs, timed or not, include those on the perfect crystal, and any on an element, but not those behind its hull of competing phases."]}}